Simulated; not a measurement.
{"formula": "TiO2", "space_group": "C2/m", "property": "dielectric response", "method": {"name": "r²SCAN perturbation theory, at 0 K", "program": "dft", "known_error": "In our tests against measurements, in r²SCAN, electronic permittivities over 5, in transition metals' compounds, were typically 16% too high (12 crystals), and static ones from 20 to 40 were 16% off (20, mostly measured at room temperature)."}, "notes": ["The indices and the reflectance, at normal incidence, hold well below the gap and above the vibrations, and the polarisability is by Clausius and Mossotti's relation. A single permittivity is a mean over directions, and the single index and the reflectance follow from the mean electronic permittivity. The principal indices are listed lowest first, and the birefringence is their spread.", "Tensors have x along a and y in the plane of a and b, and a Born tensor is that of the atom at its site's listed position, with a row for each direction of the field. An element's sites are numbered in the structure's order.", "The listed frequencies are harmonic, at Γ and transverse, with each degenerate set given once. Stability away from Γ wasn't calculated.", "The remaining notes are on the crystal's structure and ground state.", "In a wide-gap oxide of Ti, V, Nb, Ta, Mo or W, the gap in r²SCAN is typically 0 to 15% below the measured edge of absorption, by our tests."], "values": {"static_permittivity": 30.0, "electronic_permittivity": 5.53, "ionic_permittivity": 24.4, "refractive_index": 2.35, "principal_refractive_indices": [2.319, 2.362, 2.376], "birefringence": 0.057, "reflectance_below_the_gap": 0.163, "electronic_polarisability_Å3_per_formula_unit": 5.13, "static_permittivity_tensor": [[25.8, 0, -0.6], [0, 32.5, 0], [-0.6, 0, 31.6]], "electronic_permittivity_tensor": [[5.39, 0, 0.05], [0, 5.58, 0], [0.05, 0, 5.64]], "born_charges_e": [{"site": "Ti1", "mean": 6.06, "tensor": [[5.46, 0, 0.7], [0, 6.35, 0], [0.36, 0, 6.36]]}, {"site": "Ti2", "mean": 5.68, "tensor": [[5.8, 0, -0.54], [0, 5.42, 0], [-0.25, 0, 5.82]]}, {"site": "O1", "mean": -3.1, "tensor": [[-5.48, 0, -0.06], [0, -1.02, 0], [-0.02, 0, -2.79]]}, {"site": "O2", "mean": -2.7, "tensor": [[-0.93, 0, -0.1], [0, -1.0, 0], [-0.12, 0, -6.18]]}, {"site": "O3", "mean": -2.92, "tensor": [[-2.27, 0, 0.07], [0, -4.49, 0], [0.06, 0, -2.0]]}, {"site": "O4", "mean": -3.02, "tensor": [[-2.58, 0, -0.08], [0, -5.26, 0], [-0.03, 0, -1.21]]}], "infrared_active_frequencies_cm-1": [175, 226, 257, 276, 277, 284, 313, 383, 392, 434, 440, 518, 604, 711, 839], "permittivity_that_each_adds": [0.95, 1.04, 1.84, 6.28, 2.33, 1.91, 2.08, 0.61, 2.36, 3.84, 0.01, 0.15, 0.0, 0.42, 0.6], "other_optical_frequencies_cm-1": [126, 142, 159, 187, 192, 234, 253, 291, 354, 370, 398, 435, 459, 487, 560, 634, 651, 850], "highest_polar_longitudinal_frequency_cm-1": 1032}, "measured": ["Measured on TiO2 (rutile, P42/mnm): electronic permittivity 7.37 (weighted mean over directions).", "Measured on TiO2 (rutile, P42/mnm): electronic permittivity 7.33 (low temperature).", "Measured on TiO2 (C2/m): highest zone-centre phonon 857 cm⁻¹ (nanostructure, Raman spectroscopy).", "Measured on TiO2 (anatase, I41/amd): refractive index 2.5 (visible light, approximate average value).", "Measured on TiO2 (phase not stated): refractive index 2.71 (average index).", "Measured on TiO2 (phase not stated): refractive index 2.71.", "Measured on TiO2 (rutile, P42/mnm): size of the birefringence 0.287 (visible).", "Measured on TiO2 (rutile, P42/mnm): size of the birefringence 0.287 (mean value).", "Measured on TiO2 (rutile, P42/mnm): static permittivity 173 (single crystal, along the principal crystal axis).", "Measured on TiO2 (phase not stated): static permittivity 100 (same at 1 MHz)."], "structure": {"cell": {"a": 12.188, "b": 3.733, "c": 6.561, "beta": 107.01}, "sites": [["Ti", "4i", 0.1006, 0, 0.2096], ["Ti", "4i", 0.1945, 0, 0.7827], ["O", "4i", 0.0583, 0, 0.8705], ["O", "4i", 0.133, 0, 0.5037], ["O", "4i", 0.264, 0, 0.153], ["O", "4i", 0.3615, 0, 0.7942]], "relaxed_in": "r²SCAN", "starting_structure": "a calculated one from the Materials Project"}, "ground_state": {"method": "r²SCAN", "program": "dft", "energy_above_hull_meV_per_atom": 0, "magnetic_order": "none"}, "notes_on_the_results": {"notes": ["Of the 24.4 that the ions add to the mean permittivity, 6.28 comes from the vibration at 276 cm⁻¹ (kinetic energy 70% O and 30% Ti), 3.84 from that at 434 cm⁻¹ (89% O and 11% Ti) and 2.36 from that at 392 cm⁻¹ (63% Ti and 37% O). The lowest vibration that adds 0.1 or more is at 175 cm⁻¹ (88% Ti and 12% O), and adds 0.95. The polar vibrations' mean frequency, weighted by what each adds and taken over inverse squares, is 296 cm⁻¹.", "The lowest optical vibration's kinetic energy is 88% Ti and 12% O, and the highest one's 94% O.", "The structure's symmetry forbids piezoelectricity."]}, "run_times": {"this_property": ["r²SCAN DFPT Γ-point phonons, permittivity and Born charges with their ground state (12 atoms, 72 k-points, 288-point k-mesh for the field's response in a reduced basis): 4.5 min on 16 vCPUs (Intel Xeon)."]}}